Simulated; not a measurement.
{"formula": "YNbO4", "space_group": "C2/c", "property": "vacancy", "of": {"defect": "O vacancy", "site": ["O", "8f", 0.2469, 0.4675, 0.2017], "charge": 0}, "method": {"name": "r²SCAN supercell, relaxed in a fixed cell", "program": "dft", "known_error": "In 25 pure metals the vacancy's energy was 0.3 eV from the measured one on average and up to 1.1 eV off, and O's in twelve oxides 0.8 eV and up to 1.9; no alloy or metallic compound was checked, and of magnetic compounds only two oxides, whose O vacancies were 0.3 and 0.9 eV too high."}, "notes": ["It is in a supercell of 72 atoms that repeats every 10.1 Å.", "In the compound the chemical potential of O is at most its element's, and wherever it is lower, the vacancy costs less by as much.", "Only the neutral defect was calculated, though in a crystal with a gap a charged one may cost less.", "An element's sites are numbered in the order in which the structure lists them.", "The remaining notes are on the crystal's structure and ground state.", "In a wide-gap oxide of Ti, V, Nb, Ta, Mo or W, the gap in r²SCAN is typically 0 to 15% below the measured edge of absorption, by our tests."], "values": {"formation_energy_with_its_atom_put_in_its_element_eV": 6.11, "the_same_with_no_atom_moved_eV": 6.24, "element_as": "O₂ molecules", "change_of_net_moment_muB": 0.0}, "structure": {"cell": {"a": 7.084, "b": 10.985, "c": 5.093, "beta": 131.81}, "sites": [["Y", "4e", 0, 0.1285, 0.25], ["Nb", "4e", 0, 0.6081, 0.25], ["O", "8f", 0.1604, 0.2896, 0.6617], ["O", "8f", 0.2469, 0.4675, 0.2017]], "relaxed_in": "r²SCAN", "starting_structure": "a measured one from the Crystallography Open Database"}, "ground_state": {"method": "r²SCAN", "program": "dft", "energy_above_hull_meV_per_atom": 0, "magnetic_order": "none"}, "notes_on_the_results": {"notes": ["Of the sites that DFT relaxed, the cheapest is O2.", "Relaxing moves the nearest atom, Nb, by under 0.01 Å.", "The crystal's gap in r²SCAN is 4.14 eV, and the vacancy leaves 2.0 electrons in it, about 2.8 eV above the valence band.", "A learned potential (PET-OMat) gave DFT its first guesses, and found no other low minimum by pushing the atoms around this vacancy. Also relaxed: O1, 0.33 eV higher (its largest move is O's 0.22 Å and its highest filled level lies about 2.9 eV above the valence band)."]}, "run_times": {"this_property": ["The learned potential PET-OMat, relaxations of a supercell with a vacancy (71 atoms, 2 defect positions): 63 s on 16 vCPUs (AMD EPYC).", "r²SCAN relaxation in a fixed cell, 4 runs (9 k-points): from 2.0 min (72 atoms, 5 steps) to 4.1 min (71 atoms, 10 steps) on 16 vCPUs (AMD EPYC), summing to 12 min.", "r²SCAN single point, 9 runs (71 atoms): from 17 s (9 k-points) to 3.0 min (9 k-points, spin-polarised) on 16 vCPUs, summing to 15 min.", "r²SCAN single point, 2 runs (12 atoms): 3 s (54 k-points) and 13 s (144 k-points) on 4 vCPUs (AMD EPYC).", "Together these used 7.5 vCPU-hours.", "Its runs, timed or not, include those on the perfect crystal, but not any shared ones behind its element's energy."]}}